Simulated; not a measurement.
{"formula": "YScInAl", "space_group": "P4mm", "property": "electric field gradients and quadrupole couplings", "method": {"name": "r²SCAN", "program": "dft", "known_error": "In our tests on 74 crystals, 83 quadrupole couplings of various elements lay typically 10% from the measured ones, and within 25% four times in five, though small ones can be far off."}, "notes": ["The gradients are for atoms at rest. Vzz is the tensor's principal value of largest size. A coupling is the size of eQVzz/h, for the isotope's tabulated quadrupole moment Q (Stone, IAEA, INDC(NDS)-0833, 2021).", "Spin–orbit coupling is left out, which can move the gradients at and beside In. In our tests it moved some heavy elements' by next to nothing, and Bi's in Bi₂Se₃ by over half."], "caution": "Some of these results are doubtful; see the notes after them.", "structure": {"cell": {"a": 3.56, "c": 7.205}, "sites": [["Y", "1a", 0, 0, 0], ["Sc", "1a", 0, 0, 0.4785], ["In", "1b", 0.5, 0.5, 0.7169], ["Al", "1b", 0.5, 0.5, 0.2601]], "relaxed_in": "r²SCAN", "starting_structure": "a calculated one from the Alexandria database"}, "values": {"sites": {"Y": {"Vzz_1e21_V_per_m2": -1.09, "asymmetry": 0.0}, "Sc": {"Vzz_1e21_V_per_m2": 0.39, "asymmetry": 0.0, "isotope": "45Sc", "quadrupole_coupling_size_MHz": 2.05, "highest_NQR_line_MHz": 0.44}, "In": {"Vzz_1e21_V_per_m2": -0.88, "asymmetry": 0.0, "isotope": "115In", "quadrupole_coupling_size_MHz": 16.4, "highest_NQR_line_MHz": 2.74}, "Al": {"Vzz_1e21_V_per_m2": -0.07, "asymmetry": 0.0, "Vzz_axis": "along c (towards a neighbouring In)", "isotope": "27Al", "quadrupole_coupling_size_MHz": 0.257, "highest_NQR_line_MHz": 0.077}}}, "ground_state": {"method": "r²SCAN", "program": "dft", "energy_above_hull_meV_per_atom": 70, "magnetic_order": "none"}, "notes_on_the_results": {"notes": ["By Löwdin's projections, Al's p orbital along the axis of Vzz holds 0.80 electrons, and the two across it 0.80 each on average. These counts move charge from anions to cations, so they compare only between sites with like neighbours, and to about 0.03 electron. In our tests an imbalance of under 0.2 electron followed the gradient poorly.", "At Y, Sc and In, a coarser mesh of k-points may change the gradient by up to a quarter, or by 0.04 × 10²¹ V/m² where it is small."]}, "run_times": {"this_property": ["r²SCAN single point with electric field gradients (4 atoms, 10,648 k-points): 17 s on 16 vCPUs (AMD EPYC).", "r²SCAN single point with electric field gradients (4 atoms, 4,096 k-points): 23 s on 4 vCPUs (AMD EPYC).", "r²SCAN single point (4 atoms, 2,366 k-points): 24 s on 4 vCPUs (AMD EPYC).", "Together these used 7.7 vCPU-minutes."]}}